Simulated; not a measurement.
{"formula": "Cs2PuBr4Cl2", "space_group": "C2/m", "property": "magnetic ground state among collinear orders", "method": {"name": "r²SCAN+rVV10", "program": "dft", "known_error": "On compounds of Ce, Yb and the actinides in our tests, it told rightly whether a magnet has a net moment or is an antiferromagnet in 29 of 41, and gave moments to 30 of 43 that have no magnetic order."}, "notes": ["The moments are spins alone, and a site's is that within a sphere whose radius is about 0.4 of its atom's shortest bond.", "The values with spin–orbit coupling rest on a further run, with no atom moved and the spins started along c. All the others leave it out. A small change in an actinide's spin doesn't show that the coupling matters little.", "A partly filled 5f shell has several states in r²SCAN, and a calculation can end in one that is up to 0.1 eV per atom above the lowest, with another gap and another ranking of the magnetic orders.", "The moments on plutonium are the spins alone, without the orbital moment, which opposes the spin and is usually as large or larger. The real moments on plutonium, and their order, may be quite different, or they may vanish.", "r²SCAN puts the filled 5f levels of plutonium too high and the empty ones too low, so the real gap may be much wider than r²SCAN's, as it was by 1.5 to 2 eV in our tests of three dioxides."], "caution": "Some of these results are doubtful; see the notes after them.", "values": {"magnetic_order": "antiferromagnetic", "kind_of_order_is_decided_in_this_method": false, "net_moment_μB_per_formula_unit": 0.0, "site_moments_μB": {"Pu": [3.9, -3.9], "Br": [0.03, -0.03]}, "with_spin_orbit": {"sizes_of_spin_moments_μB": {"Pu": 3.71}}, "without_it_on_the_same_k_points": {"sizes_of_spin_moments_μB": {"Pu": 3.9}}, "list_of_orders": [{"order": "the ground state's order (spins opposed in none of the Pu–Pu pairs at 6.18 Å and half at 7.63 Å)", "energy_meV_per_magnetic_atom": -0.3}, {"order": "spins opposed in all of the Pu–Pu pairs at 6.18 Å and half at 7.63 Å", "energy_meV_per_magnetic_atom": -0.1}, {"order": "spins opposed in all of the Pu–Pu pairs at 6.18 Å and none at 7.63 Å", "energy_meV_per_magnetic_atom": 0.0}, {"order": "parallel spins", "energy_meV_per_magnetic_atom": 0}]}, "structure": {"cell": {"a": 13.209, "b": 7.654, "c": 6.183, "beta": 91.64}, "sites": [["Cs", "4i", 0.3301, 0, 0.7409], ["Pu", "2a", 0, 0, 0], ["Br", "8j", 0.0888, 0.2549, 0.7548], ["Cl", "4i", 0.1653, 0, 0.2357]], "relaxed_in": "r²SCAN+rVV10", "starting_structure": "a calculated one from the Alexandria database"}, "ground_state": {"method": "r²SCAN+rVV10", "program": "dft", "energy_above_hull_meV_per_atom": 6}, "notes_on_the_results": {"notes": ["By their coarse meshes of k-points, the list's energies can be several meV off.", "The magnetic order is undecided, since the lowest states are too close to rank with confidence. One of them has a net moment of 4.0 μB per formula unit, and the values are for another. Spins are parallel out to 6.18 Å, and opposed in half of the Pu–Pu pairs at 7.63 Å and in all at 7.65 Å. The spins form alternating (110) layers, 6.6 Å apart. With its spins parallel, the net moment is 4.00 μB per formula unit, which counts the spin outside the spheres too.", "This is the lowest state found from six collinear starts. The list's distances and energies, per Pu, are from rougher runs with fewer k-points, on the structure relaxed from parallel spins. With the full k-points, and relaxed only where that promised a gain, this state lies 0.4 meV per Pu below parallel spins. Relaxing this order promised next to no gain, so its structure is the one to which the parallel start relaxed. The gap depends on the order: in r²SCAN+rVV10 and on the same k-points, another state, with a net moment of 4.0 μB per formula unit, has a gap that is 0.07 eV narrower. In the rougher runs, an opposed order at +1.3 meV per Pu has a gap in r²SCAN+rVV10 that is 0.16 eV wider than parallel spins'. The list leaves out further states, from +0.7 up."]}}